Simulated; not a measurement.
{"formula": "TiTa5Nb2", "space_group": "I4/mmm", "property": "electric field gradients and quadrupole couplings", "method": {"name": "r²SCAN", "program": "dft", "known_error": "In our tests on 74 crystals, 83 quadrupole couplings of various elements lay typically 10% from the measured ones, and within 25% four times in five, though small ones can be far off."}, "notes": ["The gradients are for atoms at rest. Vzz is the tensor's principal value of largest size. A coupling is the size of eQVzz/h, for the isotope's tabulated quadrupole moment Q (Stone, IAEA, INDC(NDS)-0833, 2021). A site's number counts its element's sites in the structure's order.", "Spin–orbit coupling is left out, which can move the gradients at and beside Ta. In our tests it moved some heavy elements' by next to nothing, and Bi's in Bi₂Se₃ by over half."], "caution": "Some of these results are doubtful; see the notes after them.", "values": {"sites": {"Ti": {"Vzz_1e21_V_per_m2": null}, "Ta1": {"Vzz_1e21_V_per_m2": 4.02, "asymmetry": 0.0, "isotope": "181Ta", "quadrupole_coupling_size_MHz": 308, "highest_NQR_line_MHz": 66.1}, "Ta2": {"Vzz_1e21_V_per_m2": 8.41, "asymmetry": 0.48, "isotope": "181Ta", "quadrupole_coupling_size_MHz": 645, "highest_NQR_line_MHz": 135}, "Nb": {"Vzz_1e21_V_per_m2": 2.08, "asymmetry": 0.25, "Vzz_axis": "at right angles to c", "isotope": "93Nb", "quadrupole_coupling_size_MHz": 16.1, "highest_NQR_line_MHz": 2.67}}}, "structure": {"cell": {"a": 6.595, "c": 6.584}, "sites": [["Ti", "2a", 0, 0, 0], ["Ta", "2b", 0, 0, 0.5], ["Ta", "8f", 0.25, 0.25, 0.25], ["Nb", "4c", 0, 0.5, 0]], "relaxed_in": "r²SCAN", "starting_structure": "a calculated one from the Alexandria database"}, "ground_state": {"method": "r²SCAN", "program": "dft", "energy_above_hull_meV_per_atom": 31, "magnetic_order": "none"}, "notes_on_the_results": {"notes": ["In 10²¹ V/m², Vzz comes out as −0.08 (asymmetry 0.00) at Ti. That isn't given as a value, since it changes much with the k-points.", "At Nb, a coarser mesh of k-points changes the gradient by 5%.", "By Löwdin's projections, Nb's d orbitals hold 4.47 electrons, and dxy + dx²−y² − (dxz + dyz)/2 − dz² is 0.00, with z along the axis of Vzz. These counts move charge from anions to cations, so they compare only between sites with like neighbours, and to about 0.03 electron. A positive imbalance makes Vzz more positive, but uneven p orbitals, which aren't counted, often outweigh it.", "At Ta1 and Ta2, a coarser mesh of k-points may change the gradient by up to a quarter, or by 0.04 × 10²¹ V/m² where it is small."]}, "run_times": {"this_property": ["r²SCAN single point with electric field gradients (8 atoms, 2,916 k-points): 12 s on 16 vCPUs (AMD EPYC).", "r²SCAN single point with electric field gradients (8 atoms, 11×11×11 k-mesh): 20 s on 4 vCPUs (AMD EPYC).", "r²SCAN single point (8 atoms, 768 k-points): 24 s on 4 vCPUs (AMD EPYC).", "Together these used 6.1 vCPU-minutes."]}}